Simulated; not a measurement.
{"formula": "La2Co12As7", "space_group": "P-6", "property": "relaxed structure and formation energy", "method": {"name": "r²SCAN", "program": "dft", "known_error": "On magnetic metals in our tests, it missed measured formation enthalpies by 0.08 eV per atom and volumes by 2% on average. Its competing phases and elements may have used any of our builds. Put on one zero, their energies agreed within 0.13 meV per atom in nine of ten, but about one magnetic run in fifty ended in another state."}, "notes": ["A learned potential took the relaxation's first steps, and DFT finished it. No distortion of lower symmetry was looked for, except any that an order of spins or orbitals brings, so the crystal may be unstable against one.", "The hull is built from a list of measured and predicted phases of these elements, in the same method. Most of those were relaxed by a learned potential and then loosely by DFT, which in a few left the potential's cell as it was.", "In our tests the cohesive energies of 22 transition metals missed by 0.4 eV per atom on average, and a compound carries its elements' errors in proportion.", "The states at the Fermi level are averaged over about 0.1 eV.", "A label such as La1 counts that element's sites, in the structure's order.", "Our list of phases has no other structure of this formula, so none was compared.", "r²SCAN puts the magnetic metals Cr, Fe and Co too low in energy beside many of their compounds, so one that has been made can seem unstable, most of all where that element is among its competing phases. In our tests, the formation energies of CoSb, Co₂P, Zr₂Co, HfCo₂, FeGe, FeSi and Cr₃Si lay about 0.1 to 0.2 eV per atom above measured ones, but those of Pt's alloys with Cr or Fe (CrPt₃, FePt, FePt₃ and Fe₃Pt) lay about as far below.", "r²SCAN can give a metal moments that are too large, or that the real one lacks, and can choose the wrong order."], "structure": {"cell": {"a": 9.328, "c": 3.908}, "sites": [["La", "1a", 0, 0, 0], ["La", "1d", "1/3", "2/3", 0.5], ["Co", "3j", 0.0871, 0.3902, 0], ["Co", "3j", 0.3914, 0.205, 0], ["Co", "3k", 0.0446, 0.7585, 0.5], ["Co", "3k", 0.5631, 0.1343, 0.5], ["As", "1e", "2/3", "1/3", 0], ["As", "3j", 0.0721, 0.6371, 0], ["As", "3k", 0.2687, 0.0398, 0.5]], "relaxed_in": "r²SCAN", "before_relaxation": {"source": "a calculated one from the Alexandria database", "space_group": "P-6", "cell": {"a": 9.442, "c": 3.818}, "sites": [["La", "1a", 0, 0, 0], ["La", "1d", "1/3", "2/3", 0.5], ["Co", "3j", 0.0998, 0.391, 0], ["Co", "3j", 0.3923, 0.2084, 0], ["Co", "3k", 0.0427, 0.7609, 0.5], ["Co", "3k", 0.5481, 0.1142, 0.5], ["As", "1e", "2/3", "1/3", 0], ["As", "3j", 0.0677, 0.6262, 0], ["As", "3k", 0.268, 0.0383, 0.5]]}}, "values": {"formation_energy_eV_per_atom": -0.352, "energy_above_hull_meV_per_atom": 97, "cohesive_energy_eV_per_atom": 4.38, "band_gap_eV": 0.0, "states_at_fermi_level_per_eV_per_atom": 0.44, "unenhanced_sommerfeld_coefficient_mJ_per_K2_per_mol_of_atoms": 1.05, "density_g_per_cm3": 8.51, "volume_Å3_per_atom": 14.02, "magnetic_order": "ferromagnetic", "kind_of_order_is_decided_in_this_method": true, "net_moment_μB_per_formula_unit": 11.12, "dimensions_of_bonding": 3, "is_polar": false, "nearest_neighbours_Å": {"Co–As": 2.23, "La–As": 3.03}, "neighbours": {"La1": "6 As at 3.05 Å, 12 Co (9 at 3.16 and 3 at 3.31 Å) and 2 La at 3.91 Å [LaAs₆ trigonal prism; 3 more As at 3.77 Å]", "La2": "6 As at 3.03 Å, 9 Co (6 at 3.13 and 3 at 3.21 Å) and 2 La at 3.91 Å [LaAs₆ trigonal prism; 3 more As at 3.82 Å]", "Co1": "4 As (1 at 2.38 and 3 at 2.39 Å), 5 Co (1 at 2.42, 2 at 2.87 and 2 at 2.99 Å) and 3 La (2 at 3.13 and 1 at 3.31 Å) [CoAs₄ tetrahedron, angles 105 to 114°]", "Co2": "4 As (1 at 2.23, 1 at 2.29 and 2 at 2.40 Å), 7 Co (1 at 2.42 and 6 at 2.72 to 2.81 Å) and 1 La at 3.16 Å [CoAs₄ tetrahedron, angles 98 to 113°]", "Co3": "4 As (2 at 2.34, 1 at 2.40 and 1 at 2.43 Å), 5 Co (1 at 2.67, 2 at 2.72 and 2 at 2.87 Å) and 3 La (2 at 3.16 and 1 at 3.21 Å) [CoAs₄ tetrahedron, angles 106 to 114°]", "Co4": "5 As (1 at 2.43, 2 at 2.53 and 2 at 2.75 Å) and 9 Co at 2.67 to 2.99 Å", "As1": "9 Co (3 at 2.23 and 6 at 2.53 Å)", "As2": "7 Co (5 at 2.29 to 2.39 and 2 at 2.75 Å) and 2 La at 3.03 Å", "As3": "7 Co (2 at 2.39, 3 at 2.40 and 2 at 2.43 Å) and 2 La at 3.05 Å"}, "lowest_mixture_of_other_formulas": [{"formula": "Co", "share_of_atoms": 0.452}, {"formula": "CoAs2", "space_group": "P2_1/c", "share_of_atoms": 0.357, "formation_energy_eV_per_atom": -0.277, "structure_is_from": "the Materials Project"}, {"formula": "LaAs", "space_group": "Fm-3m", "share_of_atoms": 0.191, "formation_energy_eV_per_atom": -1.838, "structure_is_from": "the Materials Project"}], "energy_above_that_mixture_meV_per_atom": 97}, "notes_on_the_results": {"notes": ["Through its 6 As, each La shares faces with 2 La, edges with 12 Co, and corners with 18 Co. Through their 4 As, Co1 and Co3 each share edges with 3 La and 5 Co, and corners with 2 La and 14 Co (Co–As–Co 107 to 148°). Through its 4 As, Co2 shares edges with 1 La and 7 Co, and corners with 4 La and 12 Co (Co–As–Co 109 to 148°). Through its 5 As, Co4 shares edges with 1 La and 11 Co, and corners with 4 La and 12 Co (Co–As–Co 107 to 143°).", "The formation energy is relative to double hcp La, ferromagnetic fcc Co (lower in r²SCAN than its usual form) and black As (not its usual form).", "The relaxed crystal is itself among the listed phases, one built by analogy with a form of Y₂Co₁₂As₇."]}, "run_times": {"relaxation_and_ground_state": ["The learned potential PET-OMat, first guess at the structure, which DFT may not use (21 atoms): 7 s on 4 vCPUs (AMD EPYC).", "r²SCAN single point, 2 runs (21 atoms): 52 s (144 k-points, light settings) and 1.7 min (54 k-points, spin-polarised) on 4 vCPUs (Intel Xeon).", "r²SCAN single point, 16 runs (spin-polarised): from 30 s (21 atoms, 160 k-points, light settings) to 5.8 min (42 atoms, 234 k-points) on 16 vCPUs, summing to 23 min.", "r²SCAN relaxation, 2 runs (spin-polarised): 2.1 min (21 atoms, 160 k-points, 8 steps) and 11 min (42 atoms, 72 k-points, 11 steps) on 16 vCPUs (Intel Xeon).", "r²SCAN single point, 2 runs (21 atoms, 144 k-points, spin-polarised, light settings): 1.9 to 5.8 min each on 16 vCPUs (Intel Xeon).", "r²SCAN single point (21 atoms, 144 k-points, spin-polarised, light settings): 7.6 min on 32 vCPUs (Intel Xeon).", "r²SCAN single point, with its SCF unconverged (21 atoms, 144 k-points, spin-polarised, light settings): 9.2 min on 16 vCPUs (Intel Xeon).", "r²SCAN single point with band energies (21 atoms, 468 k-points, bands at 113 k-points, spin-polarised): 2.2 min on 16 vCPUs (Intel Xeon).", "Together these used 19 vCPU-hours."]}}